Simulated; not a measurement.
{"reaction": "SiCl3(OH) → SiCl2(OH) + Cl", "what": "Loss of Cl from trichloro(hydroxy)silane as a radical, in the gas", "ligands": {"OH": "hydroxo"}, "about": "Each species is calculated as one uncharged molecule in vacuum, in its lowest form found, whatever its form in a real solid, liquid or vapour. Molecules are chosen to fill series, and some have never been made.", "series": ["Loss of Cl from MCl3(OH) as a radical, in the gas", "Loss of X from Si(OH)X3 as a radical, in the gas", "Loss of Cl from SiCl3Z as a radical, in the gas", "Loss of Cl from SiClₙ(OH)₄₋ₙ as a radical, in the gas"], "method": {"program": "The DFT code, in Gaussian basis sets, with all electrons and scalar relativity (X2C).", "structures": "Shapes, conformers and spins were searched with the learned potential OrbMol-v2. The lowest few of each spin were then relaxed in PBE0-D3(BJ), which also gave the harmonic vibrations. That used x2c-TZVPPall on C and H, and the energies' basis on other atoms.", "energies": "Single points on those structures, each with a search for lower electronic states, in x2c-TZVPPall (quadruple zeta from K on) with added diffuse functions, and with no counterpoise correction. Open shells are unrestricted, and so is a singlet where that lowers it. Each species has the spin that is lowest in ωB97M-V, which is the main method. ωB97M(2) is a double hybrid.", "CCSD(T)": "On restricted Hartree–Fock orbitals, in x2c-TZVPPall, plus MP2's change on going to x2c-QZVPPall with added diffuse functions. Hf to Hg instead have cc-pwCVTZ-PP and cc-pwCVQZ-PP, with core potentials. The valence is correlated, with any shells just under it, and the rest is frozen. It isn't extrapolated to a complete basis.", "thermal_terms": "An ideal gas at 1 bar, of rigid rotors with PBE0-D3(BJ)'s unscaled harmonic vibrations. The entropy of modes under about 100 cm⁻¹ is damped by Grimme's formula. Only one conformer counts, so entropies and free energies of floppy molecules are rough. All the methods share these terms, and the spin–orbit shift.", "charges_and_bond_orders": "Intrinsic charges and spin populations come from the DFT code's own form of intrinsic atomic orbitals, and bond orders are Wiberg–Mayer indices in similar orbitals.", "spin_orbit_coupling": "Only degenerate radicals' first-order lowering is counted, from their PBE0 orbitals, or for a free atom from the DFT code's built-in PBE atom."}, "check_against_measurements": "On 36 measured main-group bond enthalpies (nearly all to H, halogens or alkyls, and none of them to Ga or In), ωB97M-V is off by a mean of 10 kJ/mol (3.1%), and passes the marks that were set beforehand. Its changes between like molecules are 18% off, and 40 of the 40 clear ones have the right sign. The other methods' mean errors are PBE0-D3(BJ) 4.7% on 39, r²SCAN-D4 5.4% on 39, ωB97M(2) 3.3%, CCSD(T) 3.3% on 38. Cases that the two ωB97M functionals were probably fitted to don't count for those.", "check_of_the_search": "Of 139 random reactions that were searched again, with 2.5 times the effort and other random starts, 0 of 263 species and 2 of 32 saddles came out over 4 kJ/mol lower. The largest fall in a barrier was 41 kJ/mol (13%). The reaction enthalpies moved by a mean of 0.1 kJ/mol (0.04%). That leaves out 1 whose repeat hadn't ended.", "products_less_reactants": {"enthalpy_at_298_K_kJ_per_mol": {"ωB97M-V": 474.7, "PBE0-D3(BJ)": 456.0, "r²SCAN-D4": 454.3, "ωB97M(2)": 469.8, "CCSD(T)": 464.6}, "agreement": "The 5 values agree on its sign. They span 20 kJ/mol, or 4% of ωB97M-V's.", "its_parts_kJ_per_mol": {"ωB97M-V electronic energy": 482.0, "spin–orbit shift": -3.7, "PBE0-D3(BJ) zero-point energy": -6.5, "heating to 298 K": 2.9}, "PBE0-D3(BJ)_entropy_at_298_K_J_per_mol_K": 147, "ωB97M-V_Gibbs_energy_at_1_bar_kJ_per_mol": {"298 K": 431, "500 K": 401, "700 K": 371}, "D3(BJ)_dispersion's_part_of_PBE0's_value_kJ_per_mol": 6.5}, "the_broken_bond_in_PBE0-D3(BJ)": {"ligand": "Cl", "distances_Å": {"Si–Cl": 2.031}, "bond_order": 0.89, "relaxed_force_constant_N_per_m": 295, "ligand's_intrinsic_charge_e": -0.31, "ligand's_Bader_charge_e": -0.76, "electronic_energy_to_part_the_unrelaxed_fragments_kJ_per_mol": 464, "their_relaxation_afterwards_kJ_per_mol": {"the rest": -2, "the ligand": 0}}, "ceilings_on_the_rate": {"method": "A rough ceiling, as no path was searched: the equilibrium constant, times the rate at which the two products would rejoin if every collision of hard spheres 5 Å across did so, and at most kT/h. A barrier to rejoining, a change of spin or the need to line up makes the real rate lower, perhaps by powers of ten. It's the forward rate alone, in the high-pressure limit, so a small molecule at a reactor's pressure can be far slower, and a surface far faster. The rates aren't checked against measurements, and an error of 10 kJ/mol changes one 8-fold at 300 °C. The methods share their entropies, whose error can be tenfold too, and isn't in the spread.", "200 °C": {"log10_of_the_rate_per_s": {"ωB97M-V": -34.8, "PBE0-D3(BJ)": -32.8, "r²SCAN-D4": -32.6, "ωB97M(2)": -34.3, "CCSD(T)": -33.7}, "spread_across_methods_in_powers_of_ten": 2.2, "in_ωB97M-V": {"set_by": "the products' parting", "ΔH_kJ_per_mol": 475, "log10_of_the_prefactor_of_exp(−ΔH/RT)_per_s": 17.6}}, "300 °C": {"log10_of_the_rate_per_s": {"ωB97M-V": -25.7, "PBE0-D3(BJ)": -24.0, "r²SCAN-D4": -23.9, "ωB97M(2)": -25.3, "CCSD(T)": -24.8}, "spread_across_methods_in_powers_of_ten": 1.9, "in_ωB97M-V": {"set_by": "the products' parting", "ΔH_kJ_per_mol": 475, "log10_of_the_prefactor_of_exp(−ΔH/RT)_per_s": 17.6}}, "400 °C": {"log10_of_the_rate_per_s": {"ωB97M-V": -19.3, "PBE0-D3(BJ)": -17.9, "r²SCAN-D4": -17.7, "ωB97M(2)": -19.0, "CCSD(T)": -18.5}, "spread_across_methods_in_powers_of_ten": 1.6, "in_ωB97M-V": {"set_by": "the products' parting", "ΔH_kJ_per_mol": 475, "log10_of_the_prefactor_of_exp(−ΔH/RT)_per_s": 17.5}}}, "species": [{"species": "SiCl3(OH)", "name": "trichloro(hydroxy)silane", "formula": "HCl3OSi", "spin": "singlet", "starts_relaxed": {"by the learned potential": 24, "by DFT, until clearly higher": 3}, "in_PBE0-D3(BJ)": {"bonds_to_the_centre": [{"ligand": "Cl", "count": 2, "distances_Å": {"Si–Cl": 2.031}, "bond_order": 0.89, "relaxed_force_constant_N_per_m": 295, "ligand's_intrinsic_charge_e": -0.31}, {"ligand": "Cl", "count": 1, "distances_Å": {"Si–Cl": 2.017}, "bond_order": 0.92, "relaxed_force_constant_N_per_m": 316, "ligand's_intrinsic_charge_e": -0.29}, {"ligand": "OH", "count": 1, "distances_Å": {"Si–O": 1.616}, "bond_order": 0.81, "relaxed_force_constant_N_per_m": 520, "ligand's_intrinsic_charge_e": -0.42}], "angles_degrees": {"Cl–Si–Cl": [108, 110], "Cl–Si–O": [107, 111]}, "centre's_charge_e": {"intrinsic": 1.33, "Bader": 3.06}, "dipole_moment_D": 1.58, "highest_filled_level_eV": -9.34, "orbital_gap_eV": 8.69, "zero_point_energy_kJ_per_mol": 51.9, "entropy_at_298_K_J_per_mol_K": 352, "strongest_harmonic_infrared_bands_[cm⁻¹,km/mol]": [[287, 39], [611, 393], [828, 275], [963, 74], [3924, 135]], "atoms_Å": "Si 0.000 0.000 0.000; Cl 0.314 -1.390 -1.447; Cl -0.054 1.843 -0.818; Cl -1.779 -0.417 0.887; O 1.205 0.009 1.077; H 1.383 -0.793 1.570"}}, {"species": "SiCl2(OH)", "name": "dichloro(hydroxo)silicon", "formula": "HCl2OSi", "spin": "doublet", "⟨S²⟩_in_ωB97M-V": 0.751, "starts_relaxed": {"by the learned potential": 24, "by DFT, until clearly higher": 3}, "in_PBE0-D3(BJ)": {"bonds_to_the_centre": [{"ligand": "Cl", "count": 1, "distances_Å": {"Si–Cl": 2.043}, "bond_order": 0.97, "relaxed_force_constant_N_per_m": 274, "ligand's_intrinsic_charge_e": -0.29}, {"ligand": "Cl", "count": 1, "distances_Å": {"Si–Cl": 2.06}, "bond_order": 0.94, "relaxed_force_constant_N_per_m": 256, "ligand's_intrinsic_charge_e": -0.31}, {"ligand": "OH", "count": 1, "distances_Å": {"Si–O": 1.633}, "bond_order": 0.87, "relaxed_force_constant_N_per_m": 474, "ligand's_intrinsic_charge_e": -0.42}], "angles_degrees": {"Cl–Si–Cl": [110], "Cl–Si–O": [106, 110]}, "centre's_charge_e": {"intrinsic": 1.02, "Bader": 2.29}, "centre's_intrinsic_spin_population": 0.72, "dipole_moment_D": 1.82, "highest_filled_level_eV": -6.75, "orbital_gap_eV": 3.74, "zero_point_energy_kJ_per_mol": 45.4, "entropy_at_298_K_J_per_mol_K": 333, "strongest_harmonic_infrared_bands_[cm⁻¹,km/mol]": [[497, 58], [571, 170], [807, 255], [918, 59], [3910, 133]], "atoms_Å": "Si 0.000 0.000 0.000; Cl -1.278 -1.558 0.336; Cl 0.921 0.563 1.755; O -0.914 1.224 -0.576; H -0.537 2.106 -0.558"}}, {"species": "Cl", "name": "chlorine atom", "formula": "Cl", "smiles": "[Cl]", "spin": "doublet", "⟨S²⟩_in_ωB97M-V": 0.752}], "run_times": ["search over shapes, conformers and spins, with the learned potential OrbMol-v2, 2 runs (5 to 6 atoms): 21 to 36 s each on 4 vCPUs (AMD EPYC).", "PBE0-D3(BJ) relaxations and vibrations, in the DFT code, 3 runs (1 to 6 atoms): 5 to 133 s each on 4 vCPUs (AMD EPYC, Intel Xeon).", "single points in four functionals, with PBE0's charges and bond orders, in the DFT code, 3 runs (1 to 6 atoms): 7 to 41 s each on 4 vCPUs (AMD EPYC, Intel Xeon).", "CCSD(T) in a triple-zeta basis, and MP2 in a quadruple-zeta one, in the DFT code, 2 runs (5 to 6 atoms): 13 to 38 s each on 8 vCPUs (AMD EPYC).", "CCSD(T) in a triple-zeta basis, and MP2 in a quadruple-zeta one, in the DFT code (1 atoms): 4 s on 4 vCPUs (AMD EPYC).", "PBE0-D3(BJ) single points of the two unrelaxed fragments, in the DFT code (5 atoms): 6 s on 4 vCPUs (AMD EPYC)."]}